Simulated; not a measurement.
{"formula": "SrCuO2", "space_group": "P4/mmm", "property": "electronic permittivity and Born charges", "method": {"name": "HSE06 perturbation theory, with the ions held, on the structure from r²SCAN, in its magnetic order", "program": "dft", "known_error": "In our tests of HSE06 on 15 magnetic insulators, beside four in which it gave no value or didn't finish, the electronic permittivity was typically 6% from the measured one, and no crystal's mean error was much over 10%, except in two compounds of Eu, whose values were 20 and 51% too high."}, "notes": ["The indices and the reflectance, at normal incidence, hold well below the gap and above the vibrations, and the polarisability is by Clausius and Mossotti's relation. A single permittivity is a mean over directions, and the single index and the reflectance follow from the mean electronic permittivity. The principal indices are listed lowest first, and the birefringence is their spread.", "Tensors have x along a and y in the plane of a and b, and a Born tensor is that of the atom at its site's listed position, with a row for each direction of the field.", "The structure's stability wasn't tested in HSE06.", "The remaining notes are on the crystal's structure and ground state.", "r²SCAN can choose the wrong magnetic order, or give one to a crystal that really has none."], "caution": "Some of these results are doubtful; see the notes after them.", "values": {"electronic_permittivity": 4.94, "refractive_index": 2.22, "principal_refractive_indices": [1.909, 2.364, 2.364], "birefringence": 0.455, "reflectance_below_the_gap": 0.144, "electronic_polarisability_Å3_per_formula_unit": 7.13, "electronic_permittivity_tensor": [[5.59, 0, 0], [0, 5.59, 0], [0, 0, 3.64]], "born_charges_e": [{"site": "Sr", "mean": 2.48, "tensor": [[2.25, 0, 0], [0, 2.25, 0], [0, 0, 2.93]]}, {"site": "Cu", "mean": 1.95, "tensor": [[2.75, 0, 0], [0, 2.75, 0], [0, 0, 0.35]]}, {"site": "O", "mean": -2.21, "tensor": [[-3.21, 0, 0], [0, -1.79, 0], [0, 0, -1.64]]}]}, "structure": {"cell": {"a": 3.91, "c": 3.444}, "sites": [["Sr", "1a", 0, 0, 0], ["Cu", "1d", 0.5, 0.5, 0.5], ["O", "2e", 0, 0.5, 0.5]], "relaxed_in": "r²SCAN", "starting_structure": "a guess, made by putting other elements into another crystal's structure, and relaxing or resizing it with learned potentials"}, "ground_state": {"method": "r²SCAN", "program": "dft", "energy_above_hull_meV_per_atom": 9, "magnetic_order": "antiferromagnetic"}, "notes_on_the_results": {"notes": ["Where the gap without exact exchange is narrow or closed, as it is here, HSE06's electronic permittivity can be far off.", "The remaining notes are on the crystal's structure and ground state.", "The crystal's relaxation began in space group C2/m with 8 atoms in the primitive cell, and ended within 0.03 Å of the higher symmetry of space group P4/mmm.", "The crystal lies 9 meV per atom above another structure of this formula, one from the Materials Project in space group Cmcm.", "Without a U, the gap in r²SCAN of a compound with moments on an open d shell can be several times too narrow."]}, "run_times": {"this_property": ["HSE06 single point (8 atoms, 72 k-points, spin-polarised): 15 s on 16 vCPUs (AMD EPYC).", "HSE06 DFPT permittivity and Born charges with their ground state (8 atoms, 72 k-points, further k-points of its own for the field's response, spin-polarised): 3.1 min on 16 vCPUs (AMD EPYC).", "Together these used 53 vCPU-minutes."]}}